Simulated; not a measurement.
{"formula": "ZnTa2O6", "space_group": "Pbcn", "property": "effective masses", "method": {"name": "r²SCAN without spin–orbit coupling or phonons, as the bare bands' conductivity masses, averaged over each edge's carriers at 300 K", "program": "The DFT code and BoltzTraP2 26.3.1", "known_error": "In our tests against HSE06 with spin–orbit coupling, r²SCAN's mean masses were 8% off for the electrons of 12 semiconductors and 13% off for the holes of nine, which were mostly too light."}, "notes": ["A carrier's mass is the harmonic mean over directions.", "The distance to the next band is the least at one k-point, among the states within 0.1 eV of the edge.", "Spin–orbit coupling on its heavy atoms can change the masses markedly.", "Values are capped at 50 mₑ. A heavier mass is only rough, and the interpolation's noise can make it far too light.", "Coordinates of k are in the reciprocal axes of the conventional cell.", "The remaining notes are on the crystal's structure and ground state.", "In a wide-gap oxide of Ti, V, Nb, Ta, Mo or W, the gap in r²SCAN is typically 0 to 15% below the measured edge of absorption, by our tests."], "structure": {"cell": {"a": 4.707, "b": 17.119, "c": 5.059}, "sites": [["Zn", "4c", 0, 0.1022, 0.25], ["Ta", "4c", 0, 0.444, 0.25], ["Ta", "4c", 0, 0.7802, 0.25], ["O", "8d", 0.2188, 0.4646, 0.5719], ["O", "8d", 0.2299, 0.1286, 0.5987], ["O", "8d", 0.239, 0.2106, 0.0738]], "relaxed_in": "r²SCAN", "starting_structure": "a measured one from the Crystallography Open Database"}, "values": {"electron_mass_mₑ": 2.2, "electron_masses_by_direction_mₑ": {"along a": 0.95, "along c": 3.6, "along b": "over 50"}, "electron_density_of_states_mass_mₑ": 5.3, "effective_density_of_conduction_states_at_300_K_per_cm3": 3.1e+20, "conduction_bottom_at": "near k = (0, 0, 0.4)", "distance_to_the_next_conduction_band_eV": 0.0, "hole_mass_mₑ": 2.5, "hole_masses_by_direction_mₑ": {"along a": 1.2, "along c": 4.2, "along b": 5.6}, "hole_density_of_states_mass_mₑ": 3.8, "effective_density_of_valence_states_at_300_K_per_cm3": 1.9e+20, "valence_top_at": "near k = (0, 0, 0.15)", "distance_to_the_next_valence_band_eV": 0.0}, "ground_state": {"method": "r²SCAN", "program": "dft", "energy_above_hull_meV_per_atom": 0, "magnetic_order": "none"}, "notes_on_the_results": {"notes": ["Electrons, whose edge lies at a point near k = (0, 0, 0.4): 0.95 mₑ along a, 3.57 along c and 77 along b, with a harmonic mean of 2.24. Their density-of-states mass, with all bands and valleys, is 5.30 mₑ. At the edge's own wavevector, the next band lies 0.02 eV higher. Among the states within 0.1 eV of the edge, that vertical distance falls to zero."]}, "run_times": {"this_property": ["r²SCAN single point with band energies, 6 runs (36 atoms, 24 k-points): from 16 s (bands at 36 k-points) to 2.2 min (bands at 320 k-points) on 16 vCPUs, summing to 6.4 min.", "r²SCAN single point with band energies (36 atoms, 24 k-points, bands at 2 k-points): 11 s on 4 vCPUs (AMD EPYC).", "BoltzTraP2, band interpolation and Boltzmann transport (36 atoms, 12 bands, 560 irreducible k-points): 13 s on 4 vCPUs (Intel Xeon).", "Together these used 1.7 vCPU-hours."]}}